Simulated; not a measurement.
{"formula": "Sc4PTeSe2", "space_group": "P2/m", "property": "relaxed structure and formation energy", "method": {"name": "r²SCAN", "program": "dft", "known_error": "On compounds other than oxides and halides in our tests, it missed measured formation enthalpies by 0.06 eV per atom and volumes by 1.6% on average. Its competing phases and elements may have used any of our builds. Put on one zero, their energies agreed within 0.13 meV per atom in nine of ten, but about one magnetic run in fifty ended in another state."}, "notes": ["A learned potential took the relaxation's first steps, and DFT finished it. No distortion of lower symmetry was looked for, except any that an order of spins or orbitals brings, so the crystal may be unstable against one.", "The values with spin–orbit coupling rest on a further run, with no atom moved. All the others leave it out.", "The hull is built from a list of measured and predicted phases of these elements, in the same method. Most of those were relaxed by a learned potential and then loosely by DFT, which in a few left the potential's cell as it was.", "In our tests the cohesive energies of 22 transition metals missed by 0.4 eV per atom on average, and a compound carries its elements' errors in proportion.", "The states at the Fermi level are averaged over about 0.1 eV.", "A label such as Sc1 counts that element's sites, in the structure's order.", "Our list of phases has no other structure of this formula, so none was compared."], "structure": {"cell": {"a": 6.743, "b": 3.889, "c": 6.884, "beta": 109.25}, "sites": [["Sc", "2m", 0.2536, 0, 0.7856], ["Sc", "2n", 0.2349, 0.5, 0.2189], ["P", "1a", 0, 0, 0], ["Te", "1f", 0, 0.5, 0.5], ["Se", "1e", 0.5, 0.5, 0], ["Se", "1g", 0.5, 0, 0.5]], "relaxed_in": "r²SCAN", "before_relaxation": {"source": "a calculated one from the Alexandria database", "space_group": "P2/m", "cell": {"a": 6.752, "b": 3.891, "c": 6.904, "beta": 109.16}, "sites": [["Sc", "2m", 0.2539, 0, 0.7861], ["Sc", "2n", 0.2344, 0.5, 0.2184], ["P", "1a", 0, 0, 0], ["Te", "1f", 0, 0.5, 0.5], ["Se", "1e", 0.5, 0.5, 0], ["Se", "1g", 0.5, 0, 0.5]]}}, "values": {"formation_energy_eV_per_atom": -1.676, "energy_above_hull_meV_per_atom": 60, "cohesive_energy_eV_per_atom": 5.03, "band_gap_eV": 0.0, "states_at_fermi_level_per_eV_per_atom": 0.49, "unenhanced_sommerfeld_coefficient_mJ_per_K2_per_mol_of_atoms": 1.15, "density_g_per_cm3": 4.84, "volume_Å3_per_atom": 21.3, "magnetic_order": "none", "formation_energy_with_spin_orbit_eV_per_atom": -1.672, "band_gap_with_spin_orbit_eV": 0.0, "states_at_fermi_level_with_spin_orbit_per_eV_per_atom": 0.49, "dimensions_of_bonding": 3, "is_polar": false, "nearest_neighbours_Å": {"Sc–P": 2.6, "Sc–Se": 2.67, "Sc–Te": 2.88}, "neighbours": {"Sc1": "1 P at 2.60 Å, 3 Se (2 at 2.67 and 1 at 2.96 Å), 2 Te at 2.89 Å and 3 Sc (2 at 3.60 and 1 at 3.65 Å) [ScPSe₃Te₂ octahedron, uneven bonds, angles 83 to 95°]", "Sc2": "2 P at 2.64 Å, 3 Se (1 at 2.69 and 2 at 2.91 Å), 1 Te at 2.88 Å and 3 Sc (1 at 3.58 and 2 at 3.60 Å) [ScP₂Se₃Te octahedron, angles 84 to 95°]", "P": "6 Sc (2 at 2.60 and 4 at 2.64 Å)", "Te": "6 Sc (2 at 2.88 and 4 at 2.89 Å)", "Se1": "6 Sc (4 at 2.67 and 2 at 2.69 Å)", "Se2": "6 Sc (4 at 2.91 and 2 at 2.96 Å)"}, "lowest_mixture_of_other_formulas": [{"formula": "Sc2PSe", "space_group": "P6_3/mmc", "share_of_atoms": 0.5, "formation_energy_eV_per_atom": -1.861, "structure_is_by_analogy": true}, {"formula": "Sc2TeSe", "space_group": "P6_3/mmc", "share_of_atoms": 0.5, "formation_energy_eV_per_atom": -1.611, "structure_is_by_analogy": true}], "energy_above_that_mixture_meV_per_atom": 60}, "notes_on_the_results": {"notes": ["Through its 1 P, 2 Te and 3 Se, Sc1 shares edges with 12 Sc, and corners with 6 Sc (Sc–P/Se/Te–Sc 180°). Through its 2 P, 1 Te and 3 Se, Sc2 shares edges with 12 Sc, and corners with 6 Sc (Sc–P/Se/Te–Sc 180°).", "The formation energy is relative to hcp Sc (ferromagnetic in r²SCAN, unlike the real metal; the moments lower that metal by about 40 meV per Sc atom), black P (measured enthalpies usually start from red P or else from white P, which lies higher), trigonal Te and trigonal Se.", "No lower state came from starting with parallel or opposed spins."]}, "run_times": {"relaxation_and_ground_state": ["The learned potential PET-MAD, first guess at the structure, which DFT may not use (8 atoms): 15 s on 4 vCPUs (AMD EPYC).", "r²SCAN single point, 8 runs (8 atoms): from 12 s (200 k-points, light settings) to 32 s (200 k-points, spin-polarised, light settings) on 4 vCPUs (AMD EPYC), summing to 2.7 min.", "r²SCAN single point, 3 runs: from 10 s (16 atoms, 100 k-points, spin-polarised, light settings) to 12 s (8 atoms, 560 k-points) on 16 vCPUs (AMD EPYC), summing to 33 s.", "r²SCAN relaxation (8 atoms, 240 k-points, 5 steps): 11 s on 16 vCPUs (AMD EPYC).", "r²SCAN single point with band energies (8 atoms, 250 k-points, bands at 326 k-points): 11 s on 16 vCPUs (AMD EPYC).", "r²SCAN single point with density of states (8 atoms, 120 k-points, 960-point k-mesh for the density of states): 10 s on 16 vCPUs (AMD EPYC).", "r²SCAN+SOC single point with density of states (8 atoms, 120 k-points, 960-point k-mesh for the density of states): 33 s on 16 vCPUs (AMD EPYC).", "Together these used 38 vCPU-minutes."]}}